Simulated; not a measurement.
{"formula": "Pd3Ag4Au4", "space_group": "Immm", "property": "electric field gradients and quadrupole couplings", "method": {"name": "r²SCAN", "program": "our DFT code", "known_error": "These runs use's own PAW data, which differ from the ground state's."}, "notes": ["The gradients are for atoms at rest. Vzz is the tensor's principal value of largest size. A coupling is the size of eQVzz/h, for the isotope's tabulated quadrupole moment Q (Stone, IAEA, INDC(NDS)-0833, 2021). A site's number counts its element's sites in the structure's order.", "Spin–orbit coupling is left out, which can move the gradients at and beside Au. In our tests it moved some heavy elements' by next to nothing, and Bi's in Bi₂Se₃ by over half."], "caution": "Some of these results are doubtful; see the notes after them.", "structure": {"cell": {"a": 2.863, "b": 4.044, "c": 31.582}, "sites": [["Pd", "2a", 0, 0, 0], ["Pd", "4i", 0, 0, 0.3642], ["Ag", "4i", 0, 0, 0.0908], ["Ag", "4i", 0, 0, 0.2735], ["Au", "4i", 0, 0, 0.1804], ["Au", "4i", 0, 0, 0.455]], "relaxed_in": "r²SCAN", "starting_structure": "a calculated one from the Alexandria database"}, "values": {"sites": {"Pd1": {"Vzz_1e21_V_per_m2": null}, "Pd2": {"Vzz_1e21_V_per_m2": -1.19, "asymmetry": 0.4, "isotope": "105Pd", "quadrupole_coupling_size_MHz": 18.9, "highest_NQR_line_MHz": 5.51}, "Ag1": {"Vzz_1e21_V_per_m2": 1.98, "asymmetry": 0.2}, "Ag2": {"Vzz_1e21_V_per_m2": 1.77, "asymmetry": 0.6}, "Au1": {"Vzz_1e21_V_per_m2": 3.72, "asymmetry": 0.69, "Vzz_axis": "along c (towards a neighbouring Ag)", "isotope": "197Au", "quadrupole_coupling_size_MHz": 49.2, "highest_NQR_line_MHz": 26.5}, "Au2": {"Vzz_1e21_V_per_m2": 2.22, "asymmetry": 0.22, "Vzz_axis": "along b", "isotope": "197Au", "quadrupole_coupling_size_MHz": 29.3, "highest_NQR_line_MHz": 14.8}}}, "ground_state": {"method": "r²SCAN", "program": "our DFT code", "energy_above_hull_meV_per_atom": 12, "magnetic_order": "none"}, "notes_on_the_results": {"notes": ["In 10²¹ V/m², Vzz comes out as −1.12 (asymmetry 0.94) at Pd1. That isn't given as a value, since it changes much with the k-points.", "At Au1, a coarser mesh of k-points changes the gradient by 16%.", "At Au2, a coarser mesh of k-points changes the gradient by 21%.", "By Löwdin's projections in our DFT code, Au1's d orbitals hold 9.77 electrons, and dxy + dx²−y² − (dxz + dyz)/2 − dz² is −0.01, with z along the axis of Vzz; Au2's d orbitals hold 9.77 electrons, and dxy + dx²−y² − (dxz + dyz)/2 − dz² is −0.01, with z along the axis of Vzz. These counts move charge from anions to cations, so they compare only between sites with like neighbours, and to about 0.03 electron. A positive imbalance makes Vzz more positive, but uneven p orbitals, which aren't counted, often outweigh it.", "The gradient at Pd2 is what is left of large parts that cancel. In our repeats of gradients over 0.3 × 10²¹ V/m² that passed our other checks, our DFT code's and VASP's sizes differed by over a quarter at 3 of 36 sites of Pd.", "The gradient at Au1 and Au2 is less sure than the known error says. Those of linear gold(I) were 11 to 38% too small, and those of square-planar gold(III) up to 1.9 mm/s off, most of all where the measured one is near zero.", "At Pd2, Ag1 and Ag2, a coarser mesh of k-points may change the gradient by up to a quarter, or by 0.04 × 10²¹ V/m² where it is small.", "Where the asymmetry is near 1, Vzz's sign and axis say little."]}, "run_times": {"this_property": ["Our DFT code, r²SCAN single point with electric field gradients (11 atoms, 968 k-points): 2.8 min on 4 vCPUs (Intel Xeon).", "Our DFT code, r²SCAN single point with electric field gradients on a coarser k-mesh as a check (11 atoms, 480 k-points): 34 s on 4 vCPUs (Intel Xeon).", "Our DFT code, r²SCAN single point (11 atoms, 480 k-points): 55 s on 4 vCPUs (AMD EPYC).", "Together these used 17 vCPU-minutes."]}}